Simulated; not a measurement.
{"formula": "Ba10NiTi8NbO30", "space_group": "I4/mmm", "property": "electric field gradients and quadrupole couplings", "method": {"name": "r²SCAN+U (U = 2.4 eV on Ni and 1.4 eV on Ti)", "program": "our DFT code", "known_error": "In our tests on 74 crystals, none a known magnet or with a U, 83 quadrupole couplings lay typically 10% from the measured ones, but small ones can be far off, and in four salts with nearly degenerate d orbitals Fe's Mössbauer splittings were mostly 1.6 to 3 times too large."}, "notes": ["The gradients are for atoms at rest. Vzz is the tensor's principal value of largest size. A coupling is the size of eQVzz/h, for the isotope's tabulated quadrupole moment Q (Stone, IAEA, INDC(NDS)-0833, 2021). A site's number counts its element's sites in the structure's order.", "The gradient at Ni is less sure than the known error says. In our repeats of gradients over 0.3 × 10²¹ V/m² that passed our other checks, our DFT code's and VASP's sizes differed by over a quarter at 17 of 48 sites of Ni and 12 of 44 of Ir, against 4% of all others.", "The gradients are those of the magnetic state, whose order, uneven filling of the orbitals or slight distortion can give a site a gradient or an asymmetry that the structure's symmetry forbids. Where it makes a site's atoms differ, the largest is given. An NQR line leaves out the hyperfine field of that order, which would split it.", "The remaining notes are on the crystal's structure and ground state.", "r²SCAN+U can choose the wrong magnetic order, or give one to a crystal that really has none."], "caution": "The crystal's structure or ground state is in some doubt; see the notes after the results.", "structure": {"cell": {"a": 5.64, "c": 40.75}, "sites": [["Ba", "4d", 0, 0.5, 0.25], ["Ba", "8g", 0, 0.5, 0.0503], ["Ba", "8g", 0, 0.5, 0.1502], ["Ni", "2a", 0, 0, 0], ["Ti", "4e", 0, 0, 0.0977], ["Ti", "4e", 0, 0, 0.1976], ["Ti", "4e", 0, 0, 0.2975], ["Ti", "4e", 0, 0, 0.3973], ["Nb", "2b", 0, 0, 0.5], ["O", "4e", 0, 0, 0.0529], ["O", "4e", 0, 0, 0.1522], ["O", "4e", 0, 0, 0.2517], ["O", "4e", 0, 0, 0.3512], ["O", "4e", 0, 0, 0.4506], ["O", "8h", 0.2506, 0.2506, 0], ["O", "16m", 0.2503, 0.2503, 0.1006], ["O", "16m", 0.25, 0.25, 0.2002]], "relaxed_in": "r²SCAN+U (U = 2.4 eV on Ni and 1.4 eV on Ti)", "starting_structure": "a calculated one from the Materials Project"}, "values": {"sites": {"Ba1": {"Vzz_1e21_V_per_m2": -0.46, "asymmetry": 0.01, "isotope": "137Ba", "quadrupole_coupling_size_MHz": 2.61, "highest_NQR_line_MHz": 1.3}, "Ba2": {"Vzz_1e21_V_per_m2": 0.2, "asymmetry": 0.05, "isotope": "137Ba", "quadrupole_coupling_size_MHz": 1.13, "highest_NQR_line_MHz": 0.564}, "Ba3": {"Vzz_1e21_V_per_m2": 0.45, "asymmetry": 0.67, "isotope": "137Ba", "quadrupole_coupling_size_MHz": 2.55, "highest_NQR_line_MHz": 1.36}, "Ni": {"Vzz_1e21_V_per_m2": -0.61, "asymmetry": 0.02, "isotope": "61Ni", "quadrupole_coupling_size_MHz": 2.39, "highest_NQR_line_MHz": 1.2}, "Ti1": {"Vzz_1e21_V_per_m2": 0.37, "asymmetry": 0.0, "isotope": "49Ti", "quadrupole_coupling_size_MHz": 2.19, "highest_NQR_line_MHz": 0.47}, "Ti2": {"Vzz_1e21_V_per_m2": 0.83, "asymmetry": 0.0, "isotope": "49Ti", "quadrupole_coupling_size_MHz": 4.93, "highest_NQR_line_MHz": 1.06}, "Ti3": {"Vzz_1e21_V_per_m2": 0.8, "asymmetry": 0.0, "isotope": "49Ti", "quadrupole_coupling_size_MHz": 4.8, "highest_NQR_line_MHz": 1.03}, "Ti4": {"Vzz_1e21_V_per_m2": 0.84, "asymmetry": 0.0, "isotope": "49Ti", "quadrupole_coupling_size_MHz": 5.0, "highest_NQR_line_MHz": 1.07}, "Nb": {"Vzz_1e21_V_per_m2": -2.09, "asymmetry": 0.0, "Vzz_axis": "along c (towards a neighbouring O)", "isotope": "93Nb", "quadrupole_coupling_size_MHz": 16.2, "highest_NQR_line_MHz": 2.7}, "O1": {"Vzz_1e21_V_per_m2": 3.43, "asymmetry": 0.0, "isotope": "17O", "quadrupole_coupling_size_MHz": 2.12, "highest_NQR_line_MHz": 0.637}, "O2": {"Vzz_1e21_V_per_m2": 2.62, "asymmetry": 0.0, "isotope": "17O", "quadrupole_coupling_size_MHz": 1.62, "highest_NQR_line_MHz": 0.486}, "O3": {"Vzz_1e21_V_per_m2": 2.79, "asymmetry": 0.0, "isotope": "17O", "quadrupole_coupling_size_MHz": 1.72, "highest_NQR_line_MHz": 0.517}, "O4": {"Vzz_1e21_V_per_m2": 2.92, "asymmetry": 0.0, "isotope": "17O", "quadrupole_coupling_size_MHz": 1.81, "highest_NQR_line_MHz": 0.543}, "O5": {"Vzz_1e21_V_per_m2": 2.31, "asymmetry": 0.0, "isotope": "17O", "quadrupole_coupling_size_MHz": 1.43, "highest_NQR_line_MHz": 0.429}, "O6": {"Vzz_1e21_V_per_m2": 7.75, "asymmetry": 0.08, "isotope": "17O", "quadrupole_coupling_size_MHz": 4.8, "highest_NQR_line_MHz": 1.44}, "O7": {"Vzz_1e21_V_per_m2": 2.91, "asymmetry": 0.32, "isotope": "17O", "quadrupole_coupling_size_MHz": 1.8, "highest_NQR_line_MHz": 0.53}, "O8": {"Vzz_1e21_V_per_m2": 3.04, "asymmetry": 0.17, "isotope": "17O", "quadrupole_coupling_size_MHz": 1.88, "highest_NQR_line_MHz": 0.561}}}, "ground_state": {"method": "r²SCAN+U", "program": "our DFT code", "energy_above_hull_meV_per_atom": 15, "magnetic_order": "ferromagnetic", "kind_of_order_is_decided_in_this_method": false}, "notes_on_the_results": {"notes": ["By Löwdin's projections, Nb's d orbitals hold 3.13 electrons, and dxy + dx²−y² − (dxz + dyz)/2 − dz² is +0.01, with z along the axis of Vzz. These counts move charge from anions to cations, so they compare only between sites with like neighbours, and to about 0.03 electron. A positive imbalance makes Vzz more positive, but uneven p orbitals, which aren't counted, often outweigh it.", "At Ba1, Ba2, Ba3, Ni, Ti1, Ti2, Ti3, Ti4, O1, O2, O3, O4, O5, O6, O7 and O8, a coarser mesh of k-points may change the gradient by up to a quarter, or by 0.04 × 10²¹ V/m² where it is small.", "The remaining notes are on the crystal's structure and ground state.", "The magnetic order is undecided, since the lowest states are too close to rank with confidence.", "The electrons with a U may settle in several states, and this is the lowest that a search found in this cell.", "The ground state's Fermi level lies about 0.7 eV below a gap of about 1.7 eV, with 1 hole between them for every 50 atoms.", "The crystal comes out as a metal with its U, which suits insulators: a U favours moments, and an order of charges or orbitals that would open a gap can be missed."]}, "run_times": {"this_property": ["Our DFT code, r²SCAN+U single point with electric field gradients, 2 runs (50 atoms, spin-polarised): 2.7 min (96 k-points) and 5.0 min (192 k-points) on 16 vCPUs (AMD EPYC).", "Our DFT code, r²SCAN+U single point (50 atoms, 140 k-points, spin-polarised): 5.0 min on 16 vCPUs (AMD EPYC).", "Together these used 3.4 vCPU-hours."]}}